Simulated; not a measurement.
{"formula": "CsRb2Ca2F7", "space_group": "I4/mmm", "property": "orbital make-up of the electronic states", "method": {"name": "r²SCAN, with Löwdin's projections of the states", "program": "our DFT code", "known_error": "In our tests on 61 crystals, our DFT code and VASP agreed within 0.05 eV on a centre and 1 point on a share nine times in ten, but another choice of orbitals often changes a share by 10 to 60% of itself, and typically moves a centre by 0.1 eV, or by 0.3 for an early metal's d and 0.7 for a metal's p."}, "notes": ["Our DFT code projects the states on free atoms' orbitals, made orthogonal by Löwdin's method, and our own script averages over energy, so counts and shares are approximate.", "A shell's centre is the mean energy of the middle 80% of its filled states, over all its element's atoms, and its marks are the means around their 10% and 90% points. Its count includes its share of the bonds, so a formally empty shell has one too.", "What a shell has below the lowest energy that is counted, as in the 2s bands of N, O and F, is left out, so its count can be short.", "Energies are from the valence-band top, and states are counted down to −12 eV, or −17 for Cs 5p and Rb 4p. A shell may have gaps between its marks, so its centre is a mean and needn't be a level. Weight in a distant band can pull a mark far out, and the centre too.", "The shares of the highest filled and the lowest empty state are means over any states that are degenerate with them. Those within 0.3 eV can differ, since a flatter band nearby can outweigh that state.", "The empty d shell of Ca is projected on for the shares, and not for the counts.", "The empty d shell of Cs isn't projected on, so the other atoms' shares take in part of that weight.", "The d shell of Ca is wide enough to take in part of the neighbours' states, so its weight in the filled states can be too high.", "These states are calculated without spin–orbit coupling, which would split Cs 5p and Rb 4p.", "The remaining notes are on the crystal's structure and ground state.", "The gap of a halide in r²SCAN is typically 25 to 35% too narrow, by our tests."], "caution": "Some of these results are doubtful; see the notes after them.", "values": {"filled_shells": {"Cs 5p": {"electrons_per_atom": 5.9, "centre_eV": -4.68, "lower_mark_eV": -4.9, "upper_mark_eV": -3.6}, "Rb 4p": {"electrons_per_atom": 6.0, "centre_eV": -7.18, "lower_mark_eV": -7.3, "upper_mark_eV": -7.1}, "F 2p": {"electrons_per_atom": 5.8, "centre_eV": -0.78, "lower_mark_eV": -1.5, "upper_mark_eV": -0.1}}, "shares_within_0.3_eV_of_the_valence_band_top_percent": {"F 2p": 97, "Ca 3d": 1, "the rest": 2}, "shares_within_0.3_eV_of_the_conduction_band_bottom_percent": {"F 2p": 2, "the rest": 97}, "shares_of_the_highest_filled_state_percent": {"F 2p": 99, "the rest": 1}, "shares_of_the_lowest_empty_state_percent": {"F 2p": 1, "the rest": 99}}, "structure": {"cell": {"a": 4.469, "c": 23.048}, "sites": [["Cs", "2a", 0, 0, 0], ["Rb", "4e", 0, 0, 0.1869], ["Ca", "4e", 0, 0, 0.4009], ["F", "2b", 0, 0, 0.5], ["F", "4e", 0, 0, 0.3047], ["F", "8g", 0, 0.5, 0.0992]], "relaxed_in": "r²SCAN", "starting_structure": "a calculated one from the Alexandria database"}, "ground_state": {"method": "r²SCAN", "program": "our DFT code", "energy_above_hull_meV_per_atom": 4, "magnetic_order": "none"}, "notes_on_the_results": {"notes": ["The highest energy at which Cs 5p holds most of the states is −4.37 eV, and the next band begins 2.35 eV above that. The highest energy at which Rb 4p holds most of the states is −7.02 eV, and the next band begins 2.00 eV above that.", "The rest of the states lies in shells that aren't named, such as most elements' outer s, or in no orbital, as between the atoms. At the conduction-band bottom it is so large that the named shells are a poor description. Most metals' empty p shells aren't projected on, so their neighbours' counts and shares take in part of that weight."]}, "run_times": {"this_property": ["Our DFT code, r²SCAN single point with density of states, 2 runs (12 atoms, 6×6×6 k-mesh, 13×13×13 k-mesh for the density of states): 30 to 34 s each on 16 vCPUs (Intel Xeon).", "Of these, the runs added for the analysis of the shells (methods run: r²SCAN) used 8.0 vCPU-minutes.", "Of these, the runs added for the analysis of the band edges (methods run: r²SCAN) used 9.1 vCPU-minutes.", "A calculation may also rest on runs that weren't added for it."]}}